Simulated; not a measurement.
{"formula": "AgAm5S8", "space_group": "I-4", "property": "magnetic ground state among collinear orders", "method": {"name": "r²SCAN", "program": "dft", "known_error": "On compounds of Ce, Yb and the actinides in our tests, it told rightly whether a magnet has a net moment or is an antiferromagnet in 29 of 41, and gave moments to 30 of 43 that have no magnetic order."}, "notes": ["The moments are spins alone, and a site's is that within a sphere whose radius is about 0.4 of its atom's shortest bond.", "A label such as Am1 counts that element's sites, in the structure's order.", "The values with spin–orbit coupling rest on a further run, with no atom moved and the spins started along c. All the others leave it out.", "The polarisation is averaged over about 0.1 eV.", "Nearly all the compounds of Am from which the hull is built are copies of like elements' compounds, so a missing competing phase is likelier than usual.", "A partly filled 5f shell has several states in r²SCAN, and a calculation can end in one that is up to 0.1 eV per atom above the lowest, with another gap and another ranking of the magnetic orders. In our tests against measurement, r²SCAN bound trivalent americium too weakly, by about 0.8 eV for each Am atom, and tetravalent by 0.4. So it can make americium divalent where it really isn't.", "The moments on americium are the spins alone, without the orbital moment. In trivalent americium, the usual kind, the orbital moment cancels the spin, so americium may really have no moment.", "The fillings of the 5f orbitals in these states weren't compared, so some of the difference between them may not be a coupling of the spins.", "r²SCAN can give a metal moments that are too large, or that the real one lacks, and can choose the wrong order."], "caution": "Some of these results are doubtful; see the notes after them.", "structure": {"cell": {"a": 8.393, "c": 8.557}, "sites": [["Ag", "2a", 0, 0, 0], ["Am", "2c", 0, 0.5, 0.25], ["Am", "8g", 0.1289, 0.2491, 0.6319], ["S", "8g", 0.0663, 0.3199, 0.9509], ["S", "8g", 0.0781, 0.1836, 0.3166]], "relaxed_in": "r²SCAN", "starting_structure": "a guess, made by putting other elements into another crystal's structure, with its cell estimated from like compounds, by learned potentials and a fit to DFT's volumes"}, "values": {"magnetic_order": "ferromagnetic", "kind_of_order_is_decided_in_this_method": true, "net_moment_μB_per_formula_unit": 30.0, "magnetisation_T": 1.16, "site_moments_μB": {"Ag": -0.06, "Am1": 5.94, "Am2": 5.93, "S1": -0.21, "S2": -0.19}, "spin_polarisation_at_fermi_level_percent": 100, "whole_band_gap_of_the_insulating_spin_eV": 2.65, "with_spin_orbit": {"sizes_of_spin_moments_μB": {"Am": 5.71, "S": 0.16}, "net_spin_moment_μB_per_formula_unit": 29.23}, "without_it_on_the_same_k_points": {"sizes_of_spin_moments_μB": {"Am": 5.94, "S": 0.2}, "net_spin_moment_μB_per_formula_unit": 30.0}, "list_of_orders": [{"order": "parallel spins", "energy_meV_per_magnetic_atom": 0}, {"order": "spins opposed in half of the Am1–Am2 pairs at 3.88 Å, none of the Am2–Am2 pairs at 3.91 Å, all at 5.68 Å, half of the Am1–Am2 pairs at 5.77 Å and half of the Am2–Am2 pairs at 5.78 Å", "energy_meV_per_magnetic_atom": 68}, {"order": "spins opposed in all of the Am1–Am2 pairs at 3.88 Å, none of the Am2–Am2 pairs at 3.91 Å, none at 5.68 Å, all of the Am1–Am2 pairs at 5.77 Å and none of the Am2–Am2 pairs at 5.78 Å", "energy_meV_per_magnetic_atom": 82}]}, "ground_state": {"method": "r²SCAN", "program": "dft", "energy_above_hull_meV_per_atom": 28}, "notes_on_the_results": {"notes": ["By their coarse meshes of k-points, the list's energies can be several meV off.", "The pairs that S bridges at over 140° are Am–S–Am at 5.68 to 5.80 Å (157 to 165°).", "This is the lowest state found from 15 collinear starts. The list's distances and energies, per Am, are from rougher runs with fewer k-points, on the structure relaxed from parallel spins. With the two compared states relaxed and with the full k-points, the best other state lies 65 meV per Am higher. The list leaves out further states, from +88 up.", "It is a half-metal, with its gap in the minority spin. r²SCAN puts the filled 5f levels of americium too high and the empty ones too low, which can close a gap, and then makes its magnetic order and spin polarisation unreliable."]}}